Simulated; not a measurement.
{"formula": "TlBrCl4", "space_group": "C2/c", "property": "band gap", "method": {"name": "HSE06, without phonons or spin–orbit coupling, but for the values that name the coupling", "program": "dft", "known_error": "In our tests on 150 semiconductors to which it gave 1 to 4 eV, HSE06 missed the measured gap by 0.3 eV on average, and was up to about 1 eV too narrow in ionic ones."}, "notes": ["The change that spin–orbit coupling makes to the gap is from HSE06 made self-consistent with it.", "Coordinates of k are in the reciprocal axes of the conventional cell."], "structure": {"cell": {"a": 6.847, "b": 17.719, "c": 6.489, "beta": 95.64}, "sites": [["Tl", "4e", 0, 0.0542, 0.25], ["Br", "4e", 0, 0.6614, 0.25], ["Cl", "8f", 0.1797, 0.1621, 0.0664], ["Cl", "8f", 0.2297, 0.0451, 0.5916]], "relaxed_in": "r²SCAN+rVV10", "starting_structure": "a calculated one from the Alexandria database"}, "values": {"band_gap_eV": 2.68, "gap_type": "direct", "valence_top_at": "Γ", "conduction_bottom_at": "Γ", "least_direct_gap_eV": 2.68, "band_gap_with_spin_orbit_eV": 2.68, "least_direct_gap_with_spin_orbit_eV": 2.68}, "ground_state": {"method": "r²SCAN+rVV10", "program": "dft", "energy_above_hull_meV_per_atom": 43, "band_gap_eV": 1.89, "band_gap_with_spin_orbit_eV": 1.89, "magnetic_order": "none"}, "notes_on_the_results": {"notes": ["The valence bands are as high at a point near k = (0, 0, 0.16), to within 0.01 eV."]}, "run_times": {"this_property": ["HSE06 single point with band energies, 2 runs (12 atoms): 17 s (10 k-points, bands at 1 k-point) and 23 s (32 k-points, bands at 6 k-points) on 16 vCPUs (Intel Xeon).", "HSE06+SOC single point with band energies (12 atoms, 10 k-points, bands at 1 k-point): 26 s on 16 vCPUs (AMD EPYC).", "Together these used 18 vCPU-minutes."]}}